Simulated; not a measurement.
{"material": "amorphous P₀.₉Ca₀.₁O₂.₃₅ on GaN", "family": "amorphous insulators on GaN and silicon carbide", "design": {"channel": "GaN", "host": "P", "guest": "Ca", "share": 0.1, "nitrogen": 0}, "what": "one cell of amorphous P₀.₉Ca₀.₁O₂.₃₅", "formula": "Ca3O78P30", "method": "Quenched from the melt with the learned potential PET-MAD, which also gave the vibrations, and relaxed with its cell in r²SCAN (our DFT code). The gap with vibrations is from one snapshot, so its difference from the gap at rest is noisy. A gap is at Γ. It passes over one filled level for every 20 anions, and up to as many empty ones that are spread over fewer than ten atoms. The optical permittivity is from r²SCAN in VASP.", "check_against_measurements": {"summary": "Barriers for holes were compared with 18 photoemission values from three groups, mostly of simple oxides on GaN. A change of insulator within one group's values was 0.63 eV off, against 1.03 eV for predicting no change, but among the metal oxides alone it was hardly better than predicting no change. Barriers for electrons failed the same check (1.6 eV off, no better than no change), and oxynitrides, the interface's own dipole and the other properties are unchecked.", "properties": {"barrier for holes": {"bar": "missed, with an error in a change of 0.63 eV, where 0.5 was allowed and predicting no change gives 1.03", "least_change_taken_as_resolved": "0.65 eV"}}, "failed": {"barrier for electrons": "an error in a change of 1.63 eV, against a bar of 0.50 and 1.60 for predicting no change"}}, "known_limit": "Against 12 measured cases on GaN and SiC, ten of this method's conduction edges were within about 0.8 eV, as often high as low. MgO's was about 3 eV too low, and that of an oxide of Al and Ti 1.5 eV too high. So a change in the barrier for electrons between insulators was no better than predicting none.", "caveats": ["By our own rule, a cell is partly crystallised if its cations' strongest Bragg peak is over half a perfect crystal's. Glassy ones have 0.15 to 0.4 of it, and some lie between.", "The hybrid's gaps of these glasses can miss those of real films by about 2 eV either way. Silica's is 9.9 eV against a measured 8.9 (Afanas'ev and Stesmans, 2000), and MgO's barriers on GaN are 2.3 eV for holes and 0.1 for electrons, against a measured 1.2 and 2.8 (Supardan and colleagues, 2019)."], "quench_ps": 14.4, "partly_crystallised": false, "density_g_cm3": 1.913, "optical_permittivity_zz": 1.922, "gap_ev": {"r2scan": 5.311, "hse06": 6.46, "dielectric_dependent_pbe0": 10.127, "dielectric_dependent_pbe0_with_vibrations": 9.432}, "cations": {"Ca": {"anions_around": 6.0, "median_bond_angstrom": 2.355}, "P": {"anions_around": 4.0, "median_bond_angstrom": 1.585}}, "largest_force_left_ev_angstrom": 0.054, "structure_from_learned_potential": {"lattice_angstrom": [[13.19, 0.0, 0.0], [0.0, 13.19, 0.0], [0.0, 0.0, 13.19]], "sites_fractional": [["P", 0.1908, 0.1245, 0.7694], ["O", 0.7575, 0.3156, 0.2276], ["O", 0.8688, 0.568, 0.473], ["O", 0.5799, 0.2264, 0.4552], ["O", 0.7223, 0.7973, 0.4624], ["P", 0.5143, 0.7903, 0.2968], ["Ca", 0.2159, 0.1935, 0.5085], ["O", 0.8363, 0.1278, 0.047], ["O", 0.0784, 0.1054, 0.1866], ["O", 0.9928, 0.639, 0.1686], ["O", 0.0487, 0.4936, 0.4675], ["P", 0.074, 0.9919, 0.8864], ["O", 0.3083, 0.8378, 0.7848], ["O", 0.3939, 0.7688, 0.2903], ["O", 0.781, 0.9547, 0.1249], ["O", 0.893, 0.11, 0.5605], ["O", 0.9881, 0.783, 0.6853], ["O", 0.5813, 0.6616, 0.6254], ["O", 0.8366, 0.8457, 0.7923], ["P", 0.1621, 0.1876, 0.2109], ["O", 0.6199, 0.938, 0.8577], ["O", 0.9162, 0.3536, 0.4492], ["P", 0.569, 0.5836, 0.35], ["P", 0.1022, 0.3979, 0.2281], ["O", 0.0241, 0.675, 0.4084], ["O", 0.8975, 0.0839, 0.2168], ["O", 0.0103, 0.9255, 0.2025], ["O", 0.0123, 0.0473, 0.3551], ["O", 0.6936, 0.2507, 0.0528], ["O", 0.552, 0.116, 0.8193], ["P", 0.5856, 0.0471, 0.8972], ["P", 0.6307, 0.7322, 0.6924], ["O", 0.1158, 0.2896, 0.1705], ["O", 0.496, 0.083, 0.1887], ["O", 0.2217, 0.7206, 0.2285], ["P", 0.7953, 0.741, 0.8372], ["P", 0.3208, 0.6819, 0.2547], ["O", 0.7322, 0.6931, 0.7448], ["P", 0.8972, 0.0022, 0.5769], ["O", 0.6674, 0.5459, 0.3804], ["O", 0.2855, 0.3158, 0.0152], ["O", 0.4795, 0.5269, 0.4064], ["P", 0.0268, 0.3749, 0.4488], ["P", 0.7021, 0.8744, 0.5377], ["O", 0.2273, 0.1632, 0.8666], ["O", 0.183, 0.9397, 0.896], ["Ca", 0.0586, 0.767, 0.2681], ["P", 0.8061, 0.0593, 0.1433], ["P", 0.4799, 0.1883, 0.2155], ["O", 0.0145, 0.4444, 0.1623], ["O", 0.3177, 0.4248, 0.4294], ["P", 0.0672, 0.9731, 0.4417], ["O", 0.3778, 0.6245, 0.166], ["O", 0.3476, 0.9617, 0.0776], ["P", 0.3221, 0.2251, 0.0633], ["P", 0.481, 0.1799, 0.4377], ["P", 0.5962, 0.8232, 0.8905], ["O", 0.1069, 0.8833, 0.3887], ["P", 0.5798, 0.9795, 0.3992], ["O", 0.3989, 0.4571, 0.2525], ["O", 0.7071, 0.7807, 0.9104], ["O", 0.5109, 0.8811, 0.372], ["O", 0.0341, 0.0282, 0.982], ["O", 0.7911, 0.2302, 0.8856], ["O", 0.1996, 0.1857, 0.3152], ["O", 0.9667, 0.9375, 0.5037], ["O", 0.0578, 0.3567, 0.3288], ["O", 0.0077, 0.8998, 0.8421], ["O", 0.565, 0.7711, 0.7859], ["O", 0.8361, 0.5154, 0.1743], ["O", 0.5801, 0.2583, 0.2041], ["O", 0.6646, 0.9981, 0.3324], ["O", 0.9292, 0.9702, 0.6889], ["P", 0.9482, 0.8653, 0.7453], ["O", 0.1942, 0.4587, 0.2345], ["O", 0.5231, 0.8091, 0.9703], ["O", 0.3762, 0.1407, 0.0001], ["O", 0.4054, 0.2527, 0.1479], ["O", 0.319, 0.6031, 0.346], ["O", 0.2418, 0.1591, 0.127], ["O", 0.7909, 0.9455, 0.5702], ["O", 0.2543, 0.0193, 0.7388], ["O", 0.8682, 0.6746, 0.883], ["O", 0.5478, 0.5685, 0.232], ["O", 0.5139, 0.0208, 0.9894], ["O", 0.7192, 0.1285, 0.1924], ["O", 0.683, 0.0824, 0.9598], ["O", 0.1308, 0.0408, 0.5033], ["O", 0.366, 0.9912, 0.8855], ["P", 0.6934, 0.2439, 0.1733], ["P", 0.9423, 0.5422, 0.1956], ["O", 0.6639, 0.8387, 0.6462], ["O", 0.5674, 0.7957, 0.2016], ["O", 0.1003, 0.3157, 0.5079], ["O", 0.0815, 0.0653, 0.7935], ["P", 0.3929, 0.0206, 0.9974], ["O", 0.9526, 0.5244, 0.3154], ["P", 0.7545, 0.1786, 0.974], ["P", 0.9695, 0.5784, 0.4255], ["P", 0.2785, 0.9368, 0.8202], ["Ca", 0.7989, 0.4368, 0.3558], ["O", 0.475, 0.4832, 0.0734], ["O", 0.5485, 0.6986, 0.3707], ["O", 0.4928, 0.0561, 0.4163], ["O", 0.6124, 0.9516, 0.5128], ["P", 0.0022, 0.0295, 0.2392], ["O", 0.4409, 0.2142, 0.3229], ["O", 0.389, 0.1885, 0.5005], ["P", 0.4517, 0.528, 0.1695], ["P", 0.3701, 0.4943, 0.3641], ["O", 0.1804, 0.1814, 0.6744]]}, "structure_after_r2scan": {"lattice_angstrom": [[13.289, -0.379, 0.764], [-0.379, 11.788, -0.335], [0.764, -0.335, 12.794]], "sites_fractional": [["P", 0.2142, 0.1574, 0.7602], ["O", 0.7595, 0.2797, 0.2701], ["O", 0.8035, 0.5674, 0.4963], ["O", 0.5683, 0.2979, 0.4407], ["O", 0.714, 0.8203, 0.4689], ["P", 0.5199, 0.8286, 0.3269], ["Ca", 0.1991, 0.255, 0.5015], ["O", 0.8393, 0.0668, 0.0214], ["O", 0.0775, 0.1331, 0.1778], ["O", 0.9551, 0.6363, 0.1682], ["O", 0.9865, 0.5204, 0.4524], ["P", 0.0996, 0.9883, 0.8718], ["O", 0.3404, 0.848, 0.7], ["O", 0.4075, 0.8174, 0.2915], ["O", 0.804, 0.8863, 0.1255], ["O", 0.8975, 0.1517, 0.6021], ["O", 0.0284, 0.8035, 0.6521], ["O", 0.5779, 0.6235, 0.6349], ["O", 0.8604, 0.8018, 0.7785], ["P", 0.1721, 0.2118, 0.2017], ["O", 0.6742, 0.8873, 0.9052], ["O", 0.8782, 0.336, 0.4615], ["P", 0.5432, 0.5913, 0.3571], ["P", 0.0728, 0.424, 0.2333], ["O", 0.9384, 0.7041, 0.394], ["O", 0.9046, 0.065, 0.1961], ["O", 0.0378, 0.9158, 0.1862], ["O", 0.0034, 0.0557, 0.3459], ["O", 0.7467, 0.2415, 0.0734], ["O", 0.6166, 0.0373, 0.7903], ["P", 0.6143, 0.998, 0.8953], ["P", 0.6387, 0.6937, 0.7017], ["O", 0.145, 0.332, 0.1688], ["O", 0.4882, 0.0334, 0.1767], ["O", 0.2406, 0.7701, 0.2199], ["P", 0.8208, 0.6755, 0.8045], ["P", 0.3324, 0.7253, 0.2463], ["O", 0.7445, 0.6463, 0.7182], ["P", 0.8908, 0.0296, 0.601], ["O", 0.633, 0.5459, 0.3869], ["O", 0.3556, 0.339, 0.024], ["O", 0.4419, 0.5213, 0.4003], ["P", 0.9836, 0.3851, 0.4542], ["P", 0.6948, 0.888, 0.566], ["O", 0.253, 0.1905, 0.8602], ["O", 0.1986, 0.9177, 0.8385], ["Ca", 0.0627, 0.7431, 0.2614], ["P", 0.8178, 0.0081, 0.1324], ["P", 0.4876, 0.15, 0.2184], ["O", 0.9826, 0.4257, 0.167], ["O", 0.2637, 0.4325, 0.398], ["P", 0.0549, 0.9906, 0.4374], ["O", 0.3952, 0.6595, 0.1518], ["O", 0.3234, 0.9341, 0.0328], ["P", 0.3585, 0.2285, 0.0646], ["P", 0.4741, 0.2248, 0.4527], ["P", 0.6389, 0.7568, 0.9245], ["O", 0.0975, 0.8859, 0.3888], ["P", 0.5736, 0.0208, 0.4664], ["O", 0.3806, 0.4709, 0.2272], ["O", 0.7444, 0.7002, 0.9085], ["O", 0.501, 0.9222, 0.4177], ["O", 0.0814, 0.0216, 0.9822], ["O", 0.8135, 0.2005, 0.8777], ["O", 0.2051, 0.2058, 0.3057], ["O", 0.9488, 0.9581, 0.5086], ["O", 0.034, 0.3548, 0.3313], ["O", 0.0103, 0.9011, 0.839], ["O", 0.5886, 0.7168, 0.82], ["O", 0.8095, 0.4842, 0.133], ["O", 0.5934, 0.2223, 0.2018], ["O", 0.6587, 0.0626, 0.3952], ["O", 0.9223, 0.9796, 0.7048], ["P", 0.9653, 0.8642, 0.7331], ["O", 0.1278, 0.5343, 0.2502], ["O", 0.5748, 0.7363, 0.0205], ["O", 0.4089, 0.1327, 0.9897], ["O", 0.4205, 0.2318, 0.1656], ["O", 0.3133, 0.636, 0.3373], ["O", 0.252, 0.1706, 0.109], ["O", 0.7777, 0.976, 0.6012], ["O", 0.2806, 0.0502, 0.703], ["O", 0.8939, 0.593, 0.8124], ["O", 0.5402, 0.5897, 0.2338], ["O", 0.5085, 0.9645, 0.9571], ["O", 0.7247, 0.0777, 0.1875], ["O", 0.6628, 0.0846, 0.9781], ["O", 0.1144, 0.0782, 0.4938], ["O", 0.379, 0.9954, 0.8432], ["P", 0.7106, 0.2104, 0.1915], ["P", 0.896, 0.5269, 0.1861], ["O", 0.6666, 0.8218, 0.6709], ["O", 0.6026, 0.8412, 0.2451], ["O", 0.0585, 0.3511, 0.5205], ["O", 0.106, 0.0796, 0.7867], ["P", 0.3939, 0.9993, 0.9623], ["O", 0.8662, 0.5159, 0.3137], ["P", 0.7709, 0.1541, 0.9753], ["P", 0.894, 0.59, 0.4199], ["P", 0.301, 0.9442, 0.7631], ["Ca", 0.7297, 0.3973, 0.4263], ["O", 0.5032, 0.5008, 0.0551], ["O", 0.5193, 0.7169, 0.3949], ["O", 0.4939, 0.1084, 0.5106], ["O", 0.5993, 0.9659, 0.5696], ["P", 0.0103, 0.029, 0.2255], ["O", 0.4518, 0.1669, 0.3373], ["O", 0.3761, 0.2634, 0.5015], ["P", 0.4603, 0.5502, 0.1533], ["P", 0.3403, 0.5077, 0.3453], ["O", 0.1996, 0.2312, 0.6755]]}, "run_times": ["r²SCAN and HSE06 on the channel's crystal in our DFT code (4 atoms): 11 s on 16 vCPUs (Intel Xeon).", "melt, quench and vibrations of the glass with PET-MAD, 6 runs (111 atoms): 1,485 to 1,646 s each on 4 vCPUs (Intel Xeon).", "r²SCAN relaxation of the glass in our DFT code, 6 runs (111 atoms): 611 to 1,165 s each on 16 vCPUs (Intel Xeon).", "levels of the glass in our DFT code, once with HSE06 and twice with dielectric-dependent PBE0, 6 runs (111 atoms): 354 to 525 s each on 16 vCPUs (Intel Xeon).", "melt and quench of the insulator on the channel with PET-MAD, 10 runs (288 atoms): 672 to 2,153 s each on 16 vCPUs (AMD EPYC, Intel Xeon).", "r²SCAN relaxation of the stack in our DFT code, 10 runs (378 atoms): 727 to 1,660 s each on 16 vCPUs (Intel Xeon)."]}